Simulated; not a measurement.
{"formula": "BaAgAs", "space_group": "P-6m2", "property": "relaxed structure and formation energy", "method": {"name": "r²SCAN+rVV10", "program": "dft"}, "notes": ["A learned potential took the relaxation's first steps, and DFT finished it. No distortion of lower symmetry was looked for, except any that an order of spins or orbitals brings, so the crystal may be unstable against one.", "The hull is built from a list of measured and predicted phases of these elements, in the same method. Most of those were relaxed by a learned potential and then loosely by DFT, which in a few left the potential's cell as it was.", "In our tests the cohesive energies of 22 transition metals missed by 0.4 eV per atom on average, and a compound carries its elements' errors in proportion.", "A label such as Ba1 counts that element's sites, in the structure's order.", "The formation energy is relative to bcc Ba, fcc Ag and grey As."], "caution": "Some of these results are doubtful; see the notes after them.", "values": {"formation_energy_eV_per_atom": -0.939, "energy_above_hull_meV_per_atom": 9, "cohesive_energy_eV_per_atom": 3.76, "band_gap_eV": 0.2, "gap_is_direct": false, "least_direct_gap_eV": 0.37, "density_g_per_cm3": 6.48, "volume_Å3_per_atom": 27.33, "magnetic_order": "none", "dimensions_of_bonding": 3, "is_polar": false, "nearest_neighbours_Å": {"Ag–As": 2.65, "Ba–As": 3.46, "Ba–Ag": 3.47}, "neighbours": {"Ba1": "6 Ag at 3.48 Å and 6 As at 3.50 Å [BaAs₆ trigonal prism]", "Ba2": "6 As (3 at 3.46 and 3 at 3.47 Å) and 6 Ag (3 at 3.47 and 3 at 3.48 Å) [BaAs₆ octahedron, angles 83 to 97°]", "Ag1": "3 As at 2.65 Å [AgAs₃ trigonal plane]", "Ag2": "3 As at 2.65 Å and 6 Ba at 3.48 Å [AgAs₃ trigonal plane]", "As1": "3 Ag at 2.65 Å and 6 Ba at 3.47 Å", "As2": "3 Ag at 2.65 Å and 6 Ba (3 at 3.46 and 3 at 3.50 Å)"}, "lowest_mixture_of_other_formulas": [{"formula": "Ba5As4", "space_group": "Cmce", "share_of_atoms": 0.375, "formation_energy_eV_per_atom": -1.375, "structure_is_by_analogy": true}, {"formula": "Ag", "share_of_atoms": 0.333}, {"formula": "Ba3As4", "space_group": "Fdd2", "share_of_atoms": 0.292, "formation_energy_eV_per_atom": -1.213, "structure_is_by_analogy": true}], "energy_above_that_mixture_meV_per_atom": -70}, "measured": ["Measured on BaAgAs (P63/mmc): volume 27.32 Å³/atom (diffraction)."], "structure": {"cell": {"a": 4.594, "c": 13.46}, "sites": [["Ba", "1a", 0, 0, 0], ["Ba", "2g", 0, 0, 0.3342], ["Ag", "1d", "1/3", "2/3", 0.5], ["Ag", "2i", "2/3", "1/3", 0.1669], ["As", "1f", "2/3", "1/3", 0.5], ["As", "2h", "1/3", "2/3", 0.1696]], "relaxed_in": "r²SCAN+rVV10", "before_relaxation": {"source": "a calculated one from the Alexandria database", "space_group": "P-6m2", "cell": {"a": 4.658, "c": 13.732}, "sites": [["Ba", "1a", 0, 0, 0], ["Ba", "2g", 0, 0, 0.3341], ["Ag", "1d", "1/3", "2/3", 0.5], ["Ag", "2i", "2/3", "1/3", 0.1669], ["As", "1f", "2/3", "1/3", 0.5], ["As", "2h", "1/3", "2/3", 0.169]]}}, "notes_on_the_results": {"notes": ["With a gap as narrow as this crystal's, r²SCAN+rVV10 can put the wrong valley lowest, as it does in Ge.", "Through its 6 As, each Ba shares faces with 2 Ba, edges with 6 Ba and 6 Ag, and corners with 12 Ba (Ba–As–Ba 135°) and 6 Ag. Through its 3 As, each Ag shares edges with 6 Ba, and corners with 6 Ba and 6 Ag (Ag–As–Ag 120°).", "The crystal lies 9 meV per atom above another structure of this formula, a measured one (COD 7209304) in space group P6_3/mmc. That structure has a formation energy of −0.948 eV per atom and 27.3 Å³ per atom, and is listed with 6 atoms in its primitive cell. On its own mesh of k-points, that structure's gap is 0.4 eV in r²SCAN+rVV10 (a full calculation, which looks between those k-points, may find it up to 1 eV narrower, or closed).", "No moments survive from a start with parallel spins.", "The band gap is indirect, from A to Γ. At their nearest, the two edges' k-points lie 0.23 Å⁻¹ apart. The least direct gap lies at a point near k = (0, 0, 0.13). Here k is in the reciprocal axes of the conventional cell.", "In r²SCAN+rVV10, a gap as narrow as this crystal's is often half the real one, or less."], "on_the_method": {"known_error": "On compounds with a large volume per atom in our tests, it missed measured formation enthalpies by 0.06 eV per atom and volumes by 1.7% on average. Its competing phases and elements may have used any of our builds. Put on one zero, their energies agreed within 0.13 meV per atom in nine of ten, but about one magnetic run in fifty ended in another state."}}, "run_times": {"relaxation_and_ground_state": ["The learned potential PET-MAD, first guess at the structure, which DFT may not use (9 atoms): 14 s on 4 vCPUs (AMD EPYC).", "r²SCAN+rVV10 single point, 5 runs (9 atoms): from 8 s (72 k-points, light settings) to 15 s (256 k-points) on 4 vCPUs (AMD EPYC), summing to 62 s.", "r²SCAN+rVV10 relaxation (9 atoms, 147 k-points, 5 steps): 10 s on 16 vCPUs (AMD EPYC).", "r²SCAN+rVV10 single point with band energies (9 atoms, 147 k-points, bands at 58 k-points): 12 s on 16 vCPUs (AMD EPYC).", "r²SCAN+rVV10 single point with band energies, 3 runs (9 atoms, 147 k-points): from 11 s (bands at 6 k-points) to 14 s (bands at 7 k-points) on 4 vCPUs (AMD EPYC), summing to 38 s.", "Together these used 13 vCPU-minutes."]}}